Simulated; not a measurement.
{"formula": "NaPb2CeTe4", "space_group": "P2/m", "property": "magnetic ground state among collinear orders", "method": {"name": "r²SCAN+rVV10", "program": "dft", "known_error": "On compounds of Ce, Yb and the actinides in our tests, it told rightly whether a magnet has a net moment or is an antiferromagnet in 29 of 41, and gave moments to 30 of 43 that have no magnetic order. Its competing phases and elements may have used any of our builds. Put on one zero, their energies agreed within 0.13 meV per atom in nine of ten, but about one magnetic run in fifty ended in another state."}, "notes": ["The moments are spins alone, and a site's is that within a sphere whose radius is about 0.4 of its atom's shortest bond.", "The values with spin–orbit coupling rest on a further run, with no atom moved and the spins started along c. All the others leave it out. A small change in Ce's spin doesn't show that the coupling matters little.", "r²SCAN leaves the 4f electron of trivalent Ce at the Fermi level, which can make an insulator a metal. A partly filled 4f shell has several states in r²SCAN, and a calculation can end in one that is up to 0.1 eV per atom above the lowest.", "The ground state's two gaps alone don't show whether spin–orbit coupling has inverted the bands.", "With spin–orbit coupling a gap in r²SCAN+rVV10 is usually too narrow, unless the bands are inverted, so it needn't be nearer the real one than the gap without.", "The moment on Ce is the spin alone, without the orbital moment, which opposes the spin and is usually larger."], "caution": "Some of these results are doubtful; see the notes after them.", "structure": {"cell": {"a": 7.834, "b": 4.576, "c": 7.972, "beta": 108.85}, "sites": [["Na", "1a", 0, 0, 0], ["Pb", "1f", 0, 0.5, 0.5], ["Pb", "1g", 0.5, 0, 0.5], ["Ce", "1e", 0.5, 0.5, 0], ["Te", "2m", 0.2527, 0, 0.7559], ["Te", "2n", 0.2529, 0.5, 0.2456]], "relaxed_in": "r²SCAN+rVV10", "starting_structure": "a calculated one from the Alexandria database"}, "values": {"magnetic_order": "ferromagnetic", "kind_of_order_is_decided_in_this_method": false, "net_moment_μB_per_formula_unit": 1.0, "magnetisation_T": 0.043, "site_moments_μB": {"Ce": 1.05}, "with_spin_orbit": {"sizes_of_spin_moments_μB": {"Ce": 1.02}, "net_spin_moment_μB_per_formula_unit": 0.99}, "without_it_on_the_same_k_points": {"sizes_of_spin_moments_μB": {"Ce": 1.05}, "net_spin_moment_μB_per_formula_unit": 1.0}, "list_of_orders": [{"order": "spins opposed in none of the Ce–Ce pairs at 4.58 Å, all at 7.83 Å and all at 7.97 Å", "energy_meV_per_magnetic_atom": -142}, {"order": "spins opposed in all of the Ce–Ce pairs at 4.58 Å, none at 7.83 Å and all at 7.97 Å", "energy_meV_per_magnetic_atom": -114}, {"order": "spins opposed in all of the Ce–Ce pairs at 4.58 Å, none at 7.83 Å and none at 7.97 Å", "energy_meV_per_magnetic_atom": -113}, {"order": "spins opposed in all of the Ce–Ce pairs at 4.58 Å, all at 7.83 Å and none at 7.97 Å", "energy_meV_per_magnetic_atom": -90}, {"order": "parallel spins", "energy_meV_per_magnetic_atom": 0}]}, "ground_state": {"method": "r²SCAN+rVV10", "program": "dft", "energy_above_hull_meV_per_atom": 33}, "notes_on_the_results": {"notes": ["By their coarse meshes of k-points, the list's energies can be several meV off.", "The magnetic order is undecided, since the lowest states are too close to rank with confidence. One of them has opposed spins and no net moment, and the values are for another.", "No state is clearly lower than this one, of those found from nine collinear starts. The list's distances and energies, per Ce, are from rougher runs with fewer k-points, on the structure relaxed from parallel spins. With the two compared states relaxed and with the full k-points, the best other state lies 0.1 meV per Ce lower. That is so slight that parallel spins are shown by convention. The list leaves out further states, from −62 up.", "The rougher runs and the final ones disagree by far more than their k-points explain, so they probably reached different fillings of the orbitals. So the differences from parallel spins in the list aren't couplings of the spins, and the order is in doubt.", "Beside the open 4f shell of trivalent Ce, the gap in r²SCAN+rVV10 usually opens at the 4f levels, and one of this size was typically a third of HSE06's in our tests."]}}